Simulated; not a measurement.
{"material": "amorphous In₄₆Zn₃₆Sn₁₈ oxide", "family": "amorphous oxide semiconductors", "design": {"base": "In", "second": "Sn", "second_percent": 18, "third": "Zn", "third_percent": 36, "fourth": null, "fourth_percent": 0}, "nominal_atomic_percent": {"In": 19.09, "O": 58.51, "Sn": 7.47, "Zn": 14.94}, "method": "One cell of this glass, which learned potentials quenched from the melt and DFT then relaxed. One cell's values scatter about the glass's. Springs kept the hot anions from pairing. So fast a quench leaves more disorder than a real glass has, and the composition may really crystallise or unmix. VASP then calculated the cells in r²SCAN+rVV10 at one k-point, without spin. A cell counts as relaxed if no force is over 0.15 eV/Å. A learned potential proposes how the ions follow a strain or a field, and directions in which it slides are pinned. That can leave one cell's modulus a fifth too high. The moduli are Voigt's averages, an upper bound. Neighbours are counted within 1.32 times the cation's usual distance to its three nearest anions, and their means are over the cations. The mean bond length averages each kind of bond's median. The formation energy is from the elements' crystals and molecules, whose runs had their own cutoff and k-meshes, with no correction. The electrons' responses are plain r²SCAN's. ε∞ is from our DFT code, by perturbation theory on a 3×3×3 mesh, with the cells as VASP had relaxed them. The ions' part of κ is VASP's, with Born charges from a finite field at one k-point. The spectrum is VASP's, of independent electrons on a 3×3×3 mesh, with the empty bands raised by HSE06's shift. Tauc's line is fitted where α is 30,000 to 200,000 per cm, and no gap is given where it ends well below the cells' lowest transitions. The index is at 633 nm, from our DFT code's ε∞, with that spectrum's dispersion.", "check_against_measurements": {"summary": "Against measurements on dense films and bulk glasses of oxides and oxynitrides, this method's mean error, and its root-mean-square error in a change, were: density 1% low and 5% (45 cases); Young's modulus 18% low and 21% (29 cases); index 1% high and 3% (34 cases); dielectric constant κ 3% low and 37% (76 cases); Tauc gap 13% low and 23% (31 cases, and 1 with no value). Over amorphous materials of all sorts, they were 1% high and 2% for 50 bond lengths, and 1% high and 13% for 53 coordination numbers. No formation energy or thermal conductivity was compared. Those cases had ε∞ from VASP's finite field at one k-point, so the index and κ with our DFT code's ε∞ haven't been compared with measurements.", "properties": {"density": {"bar": "met", "least_change_taken_as_resolved": "12%"}, "Young's modulus": {"bar": "missed, with an error in a change of 21% (23% among films), against a bar of 11% and 64% for predicting no change", "least_change_taken_as_resolved": "26%"}, "refractive index": {"bar": "missed, with an error in a change of 4.1% among films, against a bar of 3.5% and 19% for predicting no change", "least_change_taken_as_resolved": "7%"}, "dielectric constant κ": {"bar": "missed, with an error in a change of 37% (45% among films), against a bar of 15% and 90% for predicting no change", "least_change_taken_as_resolved": "57%"}, "mean bond length": {"bar": "missed, with an error in a change of 2.7% among films, against a bar of 2% and 22% for predicting no change", "least_change_taken_as_resolved": "4%"}, "mean coordination number": {"bar": "missed, with an error in a change of 13% (15% among films), against a bar of 10% and 69% for predicting no change", "least_change_taken_as_resolved": "17%"}}}, "atoms_in_the_cell": {"In": 20, "O": 59, "Sn": 7, "Zn": 15}, "density_g_per_cm3": 6.473, "youngs_modulus_gpa": 107.711, "mean_coordination": 5.167, "mean_bond_length_angstrom": 2.1, "formation_energy_ev_per_atom": -1.714, "static_dielectric_constant": 14.226, "refractive_index": 2.174, "bulk_modulus_gpa": 119.802, "shear_modulus_gpa": 39.888, "electronic_dielectric_constant": 4.428, "hse06_gap_between_levels_at_gamma_ev": 1.812, "failures": [], "structure_from_the_learned_potential": {"cubic_cell_side_angstrom": 10.931, "positions_angstrom": {"In": [[6.476, 1.023, 4.417], [9.362, 0.902, 2.167], [10.471, 1.895, 7.889], [1.994, 5.253, 4.369], [1.502, 9.679, 8.166], [3.976, 2.974, 10.312], [7.298, 7.503, 6.449], [1.028, 4.998, 9.925], [9.603, 7.362, 8.57], [7.472, 6.15, 2.288], [8.479, 4.663, 7.707], [6.352, 5.615, 9.97], [3.84, 10.695, 10.008], [9.928, 10.575, 10.367], [4.104, 9.964, 6.305], [3.84, 5.24, 1.679], [9.849, 6.717, 4.596], [1.892, 8.595, 3.748], [6.646, 3.261, 1.944], [9.352, 3.546, 4.579]], "O": [[5.407, 1.329, 10.538], [6.697, 1.065, 8.009], [4.576, 3.576, 5.351], [5.214, 9.183, 9.255], [3.206, 6.653, 3.183], [10.347, 1.95, 3.659], [3.98, 7.129, 0.365], [2.718, 1.339, 10.877], [10.923, 3.658, 0.393], [2.82, 3.817, 3.08], [6.597, 9.737, 1.602], [3.94, 10.098, 1.153], [8.123, 5.352, 4.331], [1.294, 9.036, 1.815], [6.865, 7.094, 0.45], [7.739, 10.498, 9.994], [7.353, 2.886, 4.077], [0.41, 0.218, 9.019], [8.615, 8.497, 4.969], [9.679, 3.343, 6.609], [9.18, 7.387, 2.618], [6.778, 3.916, 6.734], [9.294, 1.768, 9.633], [3.752, 9.1, 4.475], [6.359, 7.753, 3.192], [0.126, 0.694, 0.909], [5.72, 4.95, 2.951], [2.422, 5.303, 6.35], [7.475, 3.75, 9.56], [3.078, 8.362, 7.304], [1.165, 2.938, 8.78], [10.837, 4.873, 3.761], [5.173, 1.77, 2.834], [9.932, 5.319, 9.221], [8.091, 0.047, 3.799], [4.125, 3.069, 8.201], [5.659, 6.41, 5.665], [3.13, 0.182, 7.871], [9.21, 6.377, 6.585], [7.509, 6.536, 8.462], [6.086, 9.361, 6.473], [0.384, 9.846, 4.509], [2.715, 4.408, 0.114], [9.219, 9.79, 1.625], [1.894, 6.552, 8.892], [0.152, 8.357, 7.342], [4.787, 0.973, 5.54], [2.052, 2.096, 5.646], [7.704, 1.674, 1.072], [4.749, 5.949, 8.669], [2.296, 0.824, 3.354], [8.47, 9.045, 7.638], [8.369, 4.469, 1.488], [9.672, 8.46, 10.365], [2.457, 9.019, 9.947], [0.66, 6.422, 0.834], [5.403, 4.212, 0.439], [0.957, 7.102, 4.881], [10.545, 0.505, 6.363]], "Sn": [[7.319, 1.684, 9.922], [3.676, 7.54, 9.149], [7.937, 9.081, 3.11], [3.543, 2.257, 4.152], [0.732, 0.849, 4.711], [6.821, 9.985, 8.24], [6.27, 4.616, 4.92]], "Zn": [[5.557, 2.384, 7.041], [9.151, 4.043, 10.662], [0.012, 4.872, 1.854], [0.918, 2.063, 10.643], [2.134, 7.753, 0.654], [1.577, 6.953, 6.902], [7.748, 8.821, 0.175], [2.07, 10.927, 1.54], [5.149, 8.415, 1.332], [9.939, 9.55, 6.104], [4.735, 7.431, 4.272], [5.44, 0.37, 1.462], [2.516, 2.115, 7.578], [10.48, 8.067, 1.264], [4.003, 4.839, 7.24]]}}, "structure_relaxed_by_dft": {"cubic_cell_side_angstrom": 10.903, "positions_angstrom": {"In": [[6.466, 1.011, 4.433], [9.342, 0.914, 2.162], [10.45, 1.896, 7.877], [1.995, 5.237, 4.368], [1.498, 9.658, 8.131], [3.959, 2.967, 10.278], [7.287, 7.482, 6.418], [1.018, 4.985, 9.901], [9.589, 7.346, 8.55], [7.456, 6.129, 2.289], [8.456, 4.651, 7.698], [6.318, 5.598, 9.935], [3.829, 10.665, 9.985], [9.912, 10.548, 10.351], [4.088, 9.951, 6.285], [3.822, 5.233, 1.672], [9.838, 6.703, 4.584], [1.911, 8.569, 3.718], [6.612, 3.241, 1.946], [9.32, 3.542, 4.576]], "O": [[5.389, 1.318, 10.504], [6.699, 1.056, 7.978], [4.529, 3.612, 5.333], [5.2, 9.148, 9.213], [3.206, 6.646, 3.178], [10.326, 1.959, 3.651], [3.983, 7.099, 0.343], [2.712, 1.337, 10.851], [10.887, 3.642, 0.404], [2.805, 3.813, 3.059], [6.595, 9.706, 1.593], [3.935, 10.054, 1.148], [8.092, 5.357, 4.336], [1.289, 9.012, 1.8], [6.852, 7.061, 0.451], [7.724, 10.46, 9.963], [7.326, 2.876, 4.08], [0.409, 0.224, 8.99], [8.602, 8.481, 4.955], [9.652, 3.333, 6.602], [9.166, 7.357, 2.608], [6.761, 3.896, 6.716], [9.276, 1.768, 9.622], [3.758, 9.11, 4.447], [6.349, 7.737, 3.199], [0.135, 0.69, 0.92], [5.695, 4.943, 2.943], [2.359, 5.249, 6.356], [7.442, 3.735, 9.535], [3.072, 8.332, 7.262], [1.16, 2.957, 8.764], [10.813, 4.853, 3.772], [5.162, 1.759, 2.838], [9.892, 5.311, 9.225], [8.077, 0.052, 3.798], [4.12, 3.066, 8.18], [5.627, 6.394, 5.67], [3.125, 0.19, 7.853], [9.211, 6.352, 6.575], [7.478, 6.537, 8.439], [6.077, 9.357, 6.427], [0.413, 9.813, 4.508], [2.705, 4.403, 0.108], [9.217, 9.77, 1.63], [1.872, 6.548, 8.873], [0.147, 8.344, 7.315], [4.772, 0.999, 5.544], [2.045, 2.095, 5.635], [7.672, 1.658, 1.073], [4.725, 5.923, 8.628], [2.293, 0.824, 3.342], [8.457, 9.028, 7.623], [8.347, 4.43, 1.516], [9.671, 8.434, 10.34], [2.446, 9.001, 9.912], [0.684, 6.388, 0.849], [5.383, 4.196, 0.437], [0.967, 7.09, 4.853], [10.494, 0.519, 6.337]], "Sn": [[7.3, 1.673, 9.896], [3.662, 7.517, 9.108], [7.929, 9.061, 3.095], [3.53, 2.255, 4.139], [0.732, 0.849, 4.697], [6.803, 9.951, 8.21], [6.245, 4.608, 4.91]], "Zn": [[5.54, 2.374, 7.041], [9.114, 4.029, 10.654], [0.039, 4.834, 1.872], [0.915, 2.059, 10.625], [2.135, 7.734, 0.635], [1.542, 6.925, 6.877], [7.736, 8.778, 0.157], [2.065, 0.002, 1.529], [5.142, 8.385, 1.326], [9.91, 9.533, 6.086], [4.726, 7.424, 4.271], [5.438, 0.36, 1.463], [2.503, 2.132, 7.561], [10.463, 8.034, 1.266], [3.993, 4.832, 7.182]]}}, "run_times": ["melt and quench on the learned potential PET-MAD-S 1.6, 2 runs (99 atoms): 2,624 to 4,159 s each on 16 vCPUs (AMD EPYC).", "r²SCAN response to a field in our DFT code, 4 runs (99 to 101 atoms): 28 to 35 s each on one H100."]}